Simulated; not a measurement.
{"formula": "HfZr4C5", "space_group": "I4/mmm", "property": "relaxed structure and formation energy", "method": {"name": "r²SCAN", "program": "dft", "known_error": "On alloys and other crystals with few anions or none in our tests, it missed measured formation enthalpies by 0.05 eV per atom and volumes by 1.5% on average. Its competing phases and elements may have used any of our builds. Put on one zero, their energies agreed within 0.13 meV per atom in nine of ten, but about one magnetic run in fifty ended in another state."}, "notes": ["A learned potential took the relaxation's first steps, and DFT finished it. No distortion of lower symmetry was looked for, except any that an order of spins or orbitals brings, so the crystal may be unstable against one.", "The values with spin–orbit coupling rest on a further run, with no atom moved. All the others leave it out.", "The hull is built from a list of measured and predicted phases of these elements, in the same method. Most of those were relaxed by a learned potential and then loosely by DFT, which in a few left the potential's cell as it was.", "In our tests the cohesive energies of 22 transition metals missed by 0.4 eV per atom on average, and a compound carries its elements' errors in proportion.", "The states at the Fermi level are averaged over about 0.1 eV.", "A label such as Zr1 counts that element's sites, in the structure's order.", "The formation energy is relative to hcp Hf, ω-Zr (lower in r²SCAN than its usual form) and graphite.", "Our list of phases has no other structure of this formula, so none was compared."], "values": {"formation_energy_eV_per_atom": -1.016, "energy_above_hull_meV_per_atom": 3, "cohesive_energy_eV_per_atom": 7.74, "band_gap_eV": 0.0, "states_at_fermi_level_per_eV_per_atom": 0.12, "unenhanced_sommerfeld_coefficient_mJ_per_K2_per_mol_of_atoms": 0.29, "density_g_per_cm3": 7.73, "volume_Å3_per_atom": 12.96, "magnetic_order": "none", "formation_energy_with_spin_orbit_eV_per_atom": -1.017, "band_gap_with_spin_orbit_eV": 0.0, "states_at_fermi_level_with_spin_orbit_per_eV_per_atom": 0.13, "dimensions_of_bonding": 3, "is_polar": false, "nearest_neighbours_Å": {"Hf–C": 2.33, "Zr–C": 2.33}, "neighbours": {"Hf": "6 C (2 at 2.33 and 4 at 2.35 Å), 8 Zr at 3.31 Å and 4 Hf at 3.32 Å [HfC₆ octahedron]", "Zr1": "6 C (4 at 2.35, 1 at 2.36 and 1 at 2.37 Å) and 12 Zr (4 at 3.32 and 8 at 3.33 Å) [ZrC₆ octahedron]", "Zr2": "6 C (1 at 2.33, 4 at 2.35 and 1 at 2.36 Å), 4 Hf at 3.31 Å and 8 Zr (4 at 3.32 and 4 at 3.33 Å) [ZrC₆ octahedron]", "C1": "2 Zr at 2.33 Å and 4 Hf at 2.35 Å", "C2": "1 Hf at 2.33 Å and 5 Zr (4 at 2.35 and 1 at 2.37 Å)", "C3": "6 Zr (4 at 2.35 and 2 at 2.36 Å)"}, "lowest_mixture_of_other_formulas": [{"formula": "ZrC", "space_group": "Fm-3m", "share_of_atoms": 0.8, "formation_energy_eV_per_atom": -1.003, "structure_is_from": "the Materials Project"}, {"formula": "HfC", "space_group": "Fm-3m", "share_of_atoms": 0.2, "formation_energy_eV_per_atom": -1.086, "structure_is_from": "the Materials Project"}], "energy_above_that_mixture_meV_per_atom": 3}, "structure": {"cell": {"a": 3.321, "c": 23.494}, "sites": [["Hf", "2a", 0, 0, 0], ["Zr", "4e", 0, 0, 0.1998], ["Zr", "4e", 0, 0, 0.4006], ["C", "2b", 0, 0, 0.5], ["C", "4e", 0, 0, 0.099], ["C", "4e", 0, 0, 0.3002]], "relaxed_in": "r²SCAN", "before_relaxation": {"source": "a calculated one from the Alexandria database", "space_group": "I4/mmm", "cell": {"a": 3.33, "c": 23.546}, "sites": [["Hf", "2a", 0, 0, 0], ["Zr", "4e", 0, 0, 0.1997], ["Zr", "4e", 0, 0, 0.4006], ["C", "2b", 0, 0, 0.5], ["C", "4e", 0, 0, 0.0989], ["C", "4e", 0, 0, 0.3002]]}}, "notes_on_the_results": {"notes": ["Through its 6 C, Hf shares edges with 4 Hf and 8 Zr, and corners with 4 Hf (Hf–C–Hf 180°) and 2 Zr. Through its 6 C, Zr1 shares edges with 12 Zr, and corners with 1 Hf and 5 Zr (Zr–C–Zr 180°). Through its 6 C, Zr2 shares edges with 4 Hf and 8 Zr, and corners with 6 Zr (Zr–C–Zr 180°).", "The relaxed crystal is itself among the listed phases, one from Alexandria.", "No lower state came from starting with parallel spins.", "Its electrons could fill whole bands, but these overlap the next by at least 0.83 eV."]}, "run_times": {"relaxation_and_ground_state": ["The learned potential PET-MAD, first guess at the structure, which DFT may not use (10 atoms): 14 s on 4 vCPUs (AMD EPYC).", "r²SCAN single point, 5 runs (10 atoms): from 7 s to 12 s (both of those: 256 k-points, spin-polarised, light settings) on 4 vCPUs (AMD EPYC), summing to 46 s.", "r²SCAN relaxation (10 atoms, 288 k-points, 4 steps): 13 s on 4 vCPUs (AMD EPYC).", "r²SCAN single point with band energies, 2 runs (10 atoms, 324 k-points): 7 s (bands at 157 k-points) and 13 s (bands at 534 k-points) on 16 vCPUs (AMD EPYC).", "r²SCAN single point with band energies, 2 runs (10 atoms, 324 k-points): 10 s (bands at 21 k-points) and 11 s (bands at 18 k-points) on 4 vCPUs (AMD EPYC).", "r²SCAN single point with density of states (10 atoms, 144 k-points, 1,152-point k-mesh for the density of states): 9 s on 4 vCPUs (AMD EPYC).", "r²SCAN+SOC single point with density of states (10 atoms, 144 k-points, 1,152-point k-mesh for the density of states): 15 s on 16 vCPUs (AMD EPYC).", "Together these used 16 vCPU-minutes."]}}